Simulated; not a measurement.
{"film": "amorphous In–Ga–Zn oxide (In:Ga:Zn = 2:1:3)", "defect": "one H in an oxygen vacancy", "method": "Plane-wave PAW DFT in VASP 6.6.1, with the potentials In_d, Ga_d_GW, Zn, O and H, at 450 eV, in a periodic amorphous cell of about 72 metal atoms, made self-consistent at the one k-point (¼, ¼, ¼). Each run begins with a rough one in PBEsol, which in a charged cell gives a BRMIX warning, as it starts from neutral atoms. Every run is a single point at a structure that r²SCAN relaxed in our DFT code, in a cell that a learned potential had quenched. A defect's structure is a minimum from a search about one site. It needn't be the lowest there, nor its charge the stable one. The cell has one defect for about 100 O, and a uniform background cancels any charge. Its O are matched to the perfect film's by the least movement, which also names any vacant site, and a distance from the defect is from the nearest of that site and its H. r²SCAN and LAK are meta-GGAs, and HSE06 is a screened hybrid. A shift is a core electron's binding energy, as XPS sees it, less its element's mean in the perfect cell. An initial-state shift has no hole, and is that of the depth of r²SCAN's 1s level, for the metals too. A shift with the hole comes from the cost in total energy of taking an electron from one atom's O 1s, In 3d, Ga 2p or Zn 2p shell and out of the cell, while the valence electrons relax, without spin, and the atoms and the other core electrons are held. That cost less the 1s level's depth is set against its mean over eight O, or two atoms of that metal, drawn at random from the perfect cell, and the difference is added to the initial-state shift. A defect's cell is aligned with the perfect one on the levels of the half of the atoms that lie furthest from the defect. The atoms described are any hydroxyl's O, the nearest metal to any H on metal and, where electrons are trapped, the nearby metal or pair of metals whose spheres gain most s electrons in r²SCAN. Beside an H, those must also match the metals that hold the electrons in our DFT code. If that leaves no O or no metal, the most changed one is added, which is that within 4 Å whose 1s level the defect moves most, up or down. In, Ga and Zn count as bonded to O within 2.65, 2.35 and 2.5 Å, and to H within 2.45, 2.2 and 2.25, and H to O within 1.3.", "film's_making": "The film is modelled by 7 cubic, periodic and stoichiometric cells of 162 atoms, with no surface and no hydrogen of their own. A learned potential cooled each from a melt, at 10 K/ps from 1,900 to 700 K, at no pressure. 3 more of this film's cells were dropped for beginning to crystallise. r²SCAN relaxed the cells to zero pressure, though a cube keeps a shear stress of about 1 GPa, and aged them: it put a vacancy (neutral, and +2) or a proton at each O, or a hydride beside each metal atom, relaxed, undid that and relaxed again, and kept any form that was over 0.04 eV lower with no O–O or metal–metal bond. A wider search can still find lower ones. A sputtered or ALD film isn't made so, and its structure may differ.", "known_errors": "An initial-state shift can have the wrong sign beside a defect: in our first 450 or so defects, r²SCAN's hole added 0.4 to 1.0 eV at a hydroxyl, and took 0.3 to 1.0 eV from a metal with trapped electrons, 0.2 ± 0.1 from a hydride's metal and 0.1 ± 0.2 from an O beside a vacancy. Beside a charged defect that was alone, with no free carriers, the shifts would be roughly 0.2 eV higher for each positive charge and lower for each negative one, which can be 100% of them, and that isn't added. The few drawn atoms leave the zero of the shifts with a hole unsure by about 0.04 eV, or 8% of a shift of 0.5 eV. In five defects' cells, a cutoff of 600 eV or four k-points moved r²SCAN's shifts by at most 0.01 eV, or 2% of their mean size. Between gases, such shifts were within about 5% of those of PySCF with all electrons, though each metal had only two or three gases. No larger cell was tried, and no second code has repeated a film.", "lab_check": "Against hydroxyls' measured O 1s shifts in eight crystalline hydroxides and oxyhydroxides, r²SCAN's were 14% (0.16 eV) off on average, mostly too small, which passes our bar of 25%. LAK's and HSE06's were 12% off. In amorphous InGaZnO₄, ZnGa₂O₄ and ZnAl₂O₄, seven separations of O 1s from a metal's line, less the same in that metal's own oxide, were 92% (0.23 eV) off in r²SCAN, which misses that bar, though the sources themselves scatter by 0.1 to 0.3 eV. The shifts of metal–metal bonds in GaSe and InSe had the right sign and were 33% too small, but are too few for a test. No shift at a vacancy or a hydride was checked.", "series": "XPS shifts: single H atoms in oxygen vacancies in amorphous In–Ga–Zn oxide (In:Ga:Zn = 2:1:3)", "cell": {"name": "cell 1, site 112, from a later search", "atoms_with_no_defect": "In24 Ga12 Zn36 O90", "side_Å": 12.56, "film's_density_g/cm³": 6.06}, "charge": "−1", "hydrogen_is": "H on metal", "metals_about_the_vacant_site_in_the_perfect_film": "In2GaZn", "atoms_within_4_Å_of_the_defect_or_described_below,_by_their_numbers_in_this_cell,_xyz_in_Å": "the vacant site: -1.27 -1.43 0.41; H 161: 0.00 0.00 0.00; Zn 54: 1.42 -0.75 -0.03; In 9: -2.17 -0.62 -0.91; Zn 36: 0.24 1.19 -1.55; In 3: -1.55 -3.60 0.16; Ga 34: -2.63 -1.05 2.33; O 129: -2.16 -2.84 2.15; O 133: -1.61 1.60 -0.94; O 148: 2.03 -0.26 1.76; O 155: 1.15 2.55 -0.19; O 144: 1.76 0.19 -2.17; O 100: 1.14 -2.46 -1.00; O 95: -1.22 -0.19 3.07; O 157: -0.87 -0.98 -2.64; Zn 69: 2.28 1.57 1.14; Ga 30: 0.91 -1.43 -2.55; O 150: -3.60 0.32 1.51; O 98: -2.53 -3.38 -1.76; Zn 44: 0.70 -0.66 3.07; O 152: -0.83 2.51 2.21; O 80: 0.09 -4.54 1.20; In 6: -0.94 3.39 0.33; Zn 68: -0.63 -3.23 3.51; O 113: 3.52 -0.91 -0.43; Zn 45: -2.71 1.89 2.19; O 90: -0.61 2.07 -3.36; O 156: 1.27 -2.62 3.25", "about_this_form": ["In r²SCAN this form's highest filled level lies over the conduction edge or within 0.3 eV of it, so in a larger cell the band may take its electrons.", "Its H is bonded as at charge +1, and metals nearby trap the two further electrons. Except in Ga-rich films with no In, such forms nearly always lie over their site's form at +1 in HSE06, even with the Fermi level at the conduction edge.", "The film doesn't go back once this defect is undone, so its changes include a lasting rearrangement."], "atoms": [{"line": "O 1s of atom 148", "is": "the most changed O within 4 Å", "neighbours_(and_how_many_O_each_metal_has)": "Zn at 1.90 Å (4 O), Zn at 1.95 Å (4 O), Zn at 1.96 Å (4 O), In at 2.16 Å (6 O)", "from_the_defect_Å": 2.7, "in_the_perfect_film": "Zn at 1.87 Å (3 O), Zn at 1.95 Å (4 O), Zn at 1.96 Å (4 O), In at 2.31 Å (6 O)", "moved_from_there_Å": 0.34, "initial-state_shift_in_r²SCAN_eV": 0.1, "of_which_the_change_from_the_perfect_film_eV": -0.4, "shift_with_the_hole_eV": {"r²SCAN": 0.11, "LAK": 0.1, "HSE06": 0.1}}, {"line": "Zn 2p of atom 54", "is": "the nearest metal to an H on metal", "neighbours": "O at 1.96, 1.98, 2.14 and 2.37 Å; H at 1.61 Å; nearest metal Ga at 2.65 Å", "from_the_defect_Å": 1.61, "in_the_perfect_film": "O at 1.87, 1.91 and 1.93 Å; nearest metal Ga at 2.80 Å", "moved_from_there_Å": 0.99, "initial-state_shift_in_r²SCAN_eV": 0.41, "of_which_the_change_from_the_perfect_film_eV": -0.52, "shift_with_the_hole_eV": {"r²SCAN": 0.11, "LAK": 0.1, "HSE06": 0.07}}, {"line": "In 3d of atom 9", "is": "a metal with a share of the trapped electrons", "neighbours": "O at 2.20, 2.28 and 2.45 Å; H at 2.43 Å; nearest metal Zn at 3.08 Å", "from_the_defect_Å": 1.79, "in_the_perfect_film": "O at 2.14, 2.14, 2.20, 2.22 and 2.28 Å; nearest metal Ga at 3.13 Å", "moved_from_there_Å": 0.37, "s_electrons_gained_in_r²SCAN": 0.27, "initial-state_shift_in_r²SCAN_eV": 0.32, "of_which_the_change_from_the_perfect_film_eV": 0.01, "shift_with_the_hole_eV": {"r²SCAN": -0.47, "LAK": -0.45, "HSE06": -0.52}}], "other_atoms_within_4_Å": {"columns": "the atom (and its neighbours), its distance from the defect in Å, its initial-state shift in r²SCAN, and the change in that from the perfect film, in eV", "rows": ["Zn 36 (4 O and 1 H, was 4 O) 1.96 0.12 -0.10", "In 3 (5 O, was 6 O) 2.20 0.55 0.35", "Ga 34 (4 O, was 5 O) 2.39 0.05 0.21", "O 129 (InGaZn2) 2.41 0.51 0.40", "O 133 (In2GaZn) 2.45 -0.27 -0.24", "O 155 (InGaZn2) 2.80 0.47 0.06", "O 144 (InGaZn2, was InGaZn) 2.81 -0.40 -0.12", "O 100 (InGaZn) 2.89 -0.10 -0.25", "O 95 (InGaZn) 2.93 0.06 0.15", "O 157 (In2Ga) 2.95 -0.44 -0.07", "Zn 69 (4 O) 2.99 0.49 0.10", "Ga 30 (4 O) 3.06 -0.25 -0.12", "O 150 (GaZn2) 3.11 0.11 -0.06", "O 98 (In2Ga) 3.17 0.06 0.01", "Zn 44 (4 O) 3.21 0.14 0.02", "O 152 (InGaZn) 3.45 -0.14 0.07", "O 80 (In2Ga2) 3.49 -0.26 -0.04", "In 6 (6 O) 3.53 0.22 0.03", "Zn 68 (4 O) 3.64 0.09 0.04", "O 113 (In3Zn) 3.66 -0.26 0.33", "Zn 45 (4 O) 3.97 -0.04 -0.05", "O 90 (Ga2Zn2) 3.99 0.38 -0.19", "O 156 (In2Zn2) 4.00 0.20 -0.11"]}, "initial-state_shifts_in_r²SCAN_of_the_cell's_89_O": {"mean_change_from_the_perfect_film_of_the_15_within_4_Å_eV": -0.03, "greatest_eV": {"here": 0.7, "at_the_same_sites_in_the_perfect_film": 0.59}, "number_over_+0.8_eV": {"here": 0, "at_the_same_sites_in_the_perfect_film": 0}}, "rough_addition_to_the_shifts_beside_the_defect_if_it_were_alone,_with_no_background_or_free_carriers,_as_a_point_charge_in_the_film's_calculated_static_permittivity_eV": -0.19, "mean_seconds_for_one_hole_on_16_vCPUs,_with_the_last_two_starting_from_r²SCAN's_orbitals": {"the start in PBEsol": 219, "r²SCAN": 377, "LAK": 577, "HSE06": 2840}, "run_times": ["r²SCAN ground state, with core levels and field gradients, in VASP, 2 runs (162 atoms): 709 to 753 s each on 16 vCPUs (AMD EPYC).", "single points with a core hole in r²SCAN, then LAK, then HSE06, in VASP, 3 runs (162 atoms): 3,044 to 4,580 s each on 16 vCPUs (AMD EPYC).", "LAK ground state, with core levels and field gradients, in VASP (162 atoms): 597 s on 16 vCPUs (AMD EPYC).", "HSE06 ground state, with core levels and field gradients, in VASP (162 atoms): 2,933 s on 16 vCPUs (AMD EPYC)."]}